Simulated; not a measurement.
{"formula": "Ba2PdF6", "space_group": "Cmce", "property": "phonon spectrum", "method": {"name": "harmonic phonons by finite displacements in r²SCAN", "program": "The DFT code for the forces and phonopy 4.13 for the interpolation, with our own scripts for the force constants and sums", "known_error": "In our tests of r²SCAN on insulators without moments, the highest optical frequency at Γ, without any longitudinal shift, was typically 1.3% from the measured one (91 crystals) and the entropy at 298 K 1.2% (62), with nine in ten within about 6 and 4%, but one soft polar mode was 30% too low."}, "notes": ["The force constants are from frozen waves at 6 distinct wavevectors, on a superlattice that is at least 12 Å across.", "The LO–TO splitting is from Born charges and ε∞ found by perturbation theory with r²SCAN.", "The optical frequencies at Γ are without the shift of the longitudinal modes.", "The sums over the modes are given whether or not the crystal survives to each temperature, and leave out anharmonicity and thermal expansion.", "An instability between the calculated wavevectors could be missed, as could a weak one to a uniform strain.", "The Debye temperature is that of a Debye spectrum with the same mean frequency, and can lie far from the usual one, which rests on the sound waves.", "The dispersion's lines are in the reciprocal axes of the conventional cell, and run from Γ up to the wave that doubles the primitive cell. A point with * is interpolated, which is least sure for the lowest branches, and can make a real mode imaginary. At ζ = 0 the longitudinal modes have their shift for that direction.", "Wavevectors q are in the reciprocal axes of the conventional cell.", "The remaining notes are on the crystal's structure and ground state.", "In our tests on compounds of Rh, Ir, Pd, Pt or Au with oxygen or a halogen, the gap in r²SCAN was typically 30 to 50% narrower than HSE06's, which may itself be too wide."], "structure": {"cell": {"a": 17.09, "b": 6.199, "c": 6.193}, "sites": [["Ba", "8d", 0.3396, 0, 0], ["Pd", "4a", 0, 0, 0], ["F", "8e", 0.25, 0.244, 0.25], ["F", "16g", 0.0825, 0.1581, 0.8416]], "relaxed_in": "r²SCAN", "starting_structure": "a measured one from the Crystallography Open Database"}, "values": {"has_imaginary_modes": false, "highest_frequency_cm-1": 563, "optical_frequencies_at_gamma_cm-1": [46, 51, 62, 65, 74, 75, 79, 80, 97, 101, 106, 111, 118, 118, 135, 142, 143, 165, 166, 177, 178, 189, 193, 193, 197, 199, 204, 207, 210, 212, 221, 223, 228, 231, 233, 240, 241, 246, 260, 260, 268, 296, 301, 435, 435, 494, 495, 495, 505, 509, 525], "highest_longitudinal_frequency_at_gamma_cm-1": 563, "frequencies_at_zone_boundary_cm-1": {"q = (1, 0, 0)": [29, 29, 44, 44, 48, 53, 70, 76, 78, 79, 80, 81, 92, 110, 110, 113, 118, 141, 144, 161, 163, 173, 177, 177, 188, 192, 193, 198, 199, 203, 204, 206, 220, 222, 222, 224, 231, 231, 240, 242, 248, 261, 261, 294, 302, 334, 435, 435, 494, 495, 495, 505, 509, 563], "q = (0, 0, 1/2)": [37, 37, 51, 51, 64, 64, 77, 77, 81, 81, 97, 97, 105, 105, 113, 113, 120, 120, 121, 121, 180, 180, 189, 189, 189, 189, 196, 196, 200, 200, 203, 203, 225, 225, 231, 231, 234, 234, 245, 245, 253, 253, 276, 276, 300, 300, 440, 440, 500, 500, 502, 502, 515, 515], "q = (1/2, 1/2, 0)": [41, 41, 54, 54, 58, 58, 71, 71, 82, 82, 95, 95, 105, 105, 118, 118, 120, 120, 123, 123, 174, 174, 190, 190, 191, 191, 194, 194, 203, 203, 210, 210, 225, 225, 227, 227, 234, 234, 244, 244, 253, 253, 278, 278, 295, 295, 440, 440, 499, 499, 505, 505, 515, 515], "q = (1/2, 1/2, 1/2)": [43, 43, 53, 53, 54, 54, 67, 67, 70, 70, 85, 85, 88, 88, 111, 111, 142, 142, 142, 142, 186, 186, 191, 191, 196, 196, 203, 203, 211, 211, 214, 214, 222, 222, 227, 227, 233, 233, 241, 241, 245, 245, 266, 266, 287, 287, 447, 447, 496, 496, 505, 505, 509, 509], "q = (1, 0, 1/2)": [49, 49, 49, 49, 61, 61, 64, 64, 79, 79, 94, 94, 113, 113, 115, 115, 119, 119, 126, 126, 179, 179, 189, 189, 191, 191, 193, 193, 206, 206, 207, 207, 225, 225, 226, 226, 233, 233, 242, 242, 252, 252, 281, 281, 290, 290, 441, 441, 498, 498, 508, 508, 513, 513]}, "dispersion_cm-1": {"(ζ, 0, 0)": {"ζ = 0": [0, 0, 0, 46, 51, 62, 65, 74, 75, 79, 80, 97, 101, 106, 111, 118, 135, 142, 143, 143, 165, 168, 177, 178, 189, 193, 193, 197, 199, 204, 207, 210, 213, 222, 223, 228, 231, 233, 240, 241, 246, 260, 260, 296, 301, 334, 435, 435, 494, 495, 495, 505, 509, 563], "ζ = 1/2*": [17, 18, 41, 49, 50, 55, 56, 72, 75, 79, 80, 94, 106, 108, 113, 114, 116, 142, 143, 156, 165, 169, 177, 178, 189, 193, 193, 198, 201, 201, 206, 208, 213, 222, 224, 229, 230, 231, 240, 242, 247, 260, 261, 295, 302, 334, 435, 435, 494, 495, 495, 505, 509, 563], "ζ = 1": [29, 29, 44, 44, 48, 53, 70, 76, 78, 79, 80, 81, 92, 110, 110, 113, 118, 141, 144, 161, 163, 173, 177, 177, 188, 192, 193, 198, 199, 203, 204, 206, 220, 222, 222, 224, 231, 231, 240, 242, 248, 261, 261, 294, 302, 334, 435, 435, 494, 495, 495, 505, 509, 563]}, "(0, ζ, 0)": {"ζ = 0": [0, 0, 0, 46, 51, 62, 71, 74, 75, 79, 80, 97, 101, 109, 111, 118, 118, 135, 142, 143, 165, 166, 177, 178, 193, 193, 197, 199, 204, 207, 210, 213, 221, 221, 228, 231, 232, 233, 240, 241, 246, 260, 268, 296, 301, 304, 435, 435, 494, 495, 505, 509, 524, 525], "ζ = 1/2*": [37, 49, 51, 53, 57, 61, 65, 79, 82, 83, 86, 97, 107, 110, 114, 116, 118, 120, 121, 128, 174, 174, 189, 190, 192, 192, 194, 195, 202, 204, 209, 210, 224, 225, 228, 228, 232, 233, 243, 247, 250, 254, 277, 280, 291, 298, 440, 441, 498, 500, 502, 508, 513, 515], "ζ = 1": [29, 29, 44, 44, 48, 53, 70, 76, 78, 79, 80, 81, 92, 110, 110, 113, 118, 141, 144, 161, 163, 173, 177, 177, 188, 192, 193, 198, 199, 203, 204, 206, 220, 222, 222, 224, 231, 231, 240, 242, 248, 261, 261, 294, 302, 334, 435, 435, 494, 495, 495, 505, 509, 563]}, "(0, 0, ζ)": {"ζ = 0": [0, 0, 0, 46, 51, 65, 66, 74, 75, 79, 80, 97, 105, 106, 111, 118, 118, 135, 142, 143, 165, 166, 178, 189, 193, 193, 197, 198, 199, 204, 207, 213, 221, 221, 223, 228, 231, 240, 241, 241, 246, 260, 268, 296, 301, 305, 435, 435, 494, 495, 505, 509, 524, 525], "ζ = 1/4*": [22, 29, 46, 49, 55, 65, 66, 72, 77, 82, 88, 95, 98, 109, 113, 116, 120, 131, 131, 134, 170, 178, 180, 186, 192, 193, 197, 198, 198, 200, 206, 206, 222, 228, 228, 228, 233, 240, 243, 243, 245, 259, 267, 293, 297, 303, 437, 437, 495, 497, 506, 508, 517, 522], "ζ = 1/2": [37, 37, 51, 51, 64, 64, 77, 77, 81, 81, 97, 97, 105, 105, 113, 113, 120, 120, 121, 121, 180, 180, 189, 189, 189, 189, 196, 196, 200, 200, 203, 203, 225, 225, 231, 231, 234, 234, 245, 245, 253, 253, 276, 276, 300, 300, 440, 440, 500, 500, 502, 502, 515, 515]}}, "density_of_states": {"bin_width_cm-1": 40, "percent_of_modes": [2, 16, 12, 7, 15, 19, 9, 5, 0, 0, 2, 2, 10, 1, 0]}, "mean_frequency_cm-1": 212, "mean_frequency_by_element_cm-1": {"Ba": 105, "Pd": 185, "F": 253}, "debye_temperature_of_the_mean_frequency_K": 407, "widest_gap_cm-1": 101, "branch_groups": [{"branches": 46, "range_cm-1": [0, 334], "kinetic_energy_percent": {"F": 63, "Ba": 26, "Pd": 11}}, {"branches": 2, "range_cm-1": [435, 447], "kinetic_energy_percent": {"F": 100}}, {"branches": 6, "range_cm-1": [494, 563], "kinetic_energy_percent": {"F": 82, "Pd": 18}}], "zero_point_energy_meV_per_atom": 39.5, "vibrational_free_energy_meV_per_atom": {"50 K": 39, "100 K": 35, "200 K": 17, "298 K": -11, "600 K": -137, "1000 K": -362}, "vibrational_entropy_J_per_K_mol_atoms": {"50 K": 4.0, "100 K": 10.9, "200 K": 22.8, "298 K": 31.3, "600 K": 47.7, "1000 K": 60.2}, "isochoric_heat_capacity_J_per_K_mol_atoms": {"50 K": 6.7, "100 K": 13.7, "200 K": 20.0, "298 K": 22.3, "600 K": 24.2, "1000 K": 24.7}, "isochoric_specific_heat_at_298_K_J_per_g_K": 0.406, "mean_on_site_force_constant_N_per_m": {"Ba": 110, "Pd": 376, "F": 91}, "rms_displacement_along_one_axis_at_298_K_Å": {"Ba": 0.103, "Pd": 0.103, "F": 0.156}, "rms_displacement_along_one_axis_at_0_K_Å": {"Ba": 0.039, "Pd": 0.04, "F": 0.072}, "rms_displacement_by_axis_at_298_K_Å": {"Ba": {"a": 0.11, "b": 0.1, "c": 0.1}, "Pd": {"a": 0.093, "b": 0.108, "c": 0.108}, "F": {"a": 0.162, "b": 0.153, "c": 0.154}}}, "ground_state": {"method": "r²SCAN", "program": "dft", "energy_above_hull_meV_per_atom": 0, "magnetic_order": "none"}, "notes_on_the_results": {"notes": ["The zone's boundary is listed only where a wave doubles the cell. The softest mode there has 73% of its kinetic energy on Ba and 27% on F, and moves the atoms mostly along c."]}, "run_times": {"this_property": ["r²SCAN single point (18 atoms, 96 k-points): 25 s on 4 vCPUs (AMD EPYC).", "r²SCAN single point, 71 runs: from 16 s (18 atoms, 96 k-points) to 70 s (36 atoms, 48 k-points) on 16 vCPUs (AMD EPYC), summing to 41 min.", "r²SCAN DFPT permittivity and Born charges with their ground state (18 atoms, 75 k-points, further k-points of its own for the field's response): 19 s on 16 vCPUs (AMD EPYC).", "phonopy, phonon spectrum and thermal properties from given force constants (18 atoms): 10 s on 4 vCPUs (Intel Xeon).", "phonopy, phonon density of states from given force constants (18 atoms): 4 s on 4 vCPUs (Intel Xeon).", "phonopy, phonon dispersion from given force constants (18 atoms): 2 s on 4 vCPUs (Intel Xeon).", "Together these used 11 vCPU-hours."]}}